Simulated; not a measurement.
{"formula": "Li2GaVO4", "space_group": "P-1", "property": "refractive index and optical absorption", "method": {"name": "r²SCAN+U by independent particles, moved to HSE06's gap, without excitons, local fields, phonons or spin–orbit coupling", "program": "dft", "known_error": "We have no test on magnets, and in our tests on 54 other crystals with direct gaps over 1.2 eV, it missed the refractive index measured below the gap by 3% on average."}, "notes": ["In a magnet one shift for all transitions is crude, and those within an ion's own shell, which colour many such crystals, are missing.", "The onsets share the error of HSE06's gap. In our tests on seven magnetic oxides of Ti or V, HSE06's gap was 0.9 to 2.2 eV wider than the measured one.", "The remaining notes are on the crystal's structure and ground state.", "In our tests on oxides, the gap in r²SCAN with a U missed measured ones by 0.5 eV on average, and was about as often too wide as too narrow.", "r²SCAN+U can choose the wrong magnetic order, or give one to a crystal that really has none."], "values": {"refractive_index_at_long_wavelengths": 1.94, "electronic_permittivity": 3.75, "refractive_index_at_589_nm": 1.99, "refractive_index_at_589_nm_by_polarisation": {"nearly perpendicular to the bc plane": 1.86, "at 26° from b": 1.98, "at 15° from c": 2.11}, "birefringence_at_long_wavelengths": 0.189, "birefringence_at_589_nm": 0.247, "abbe_number": 20, "onset_of_direct_absorption_at_1_per_μm_eV": 3.03, "onset_above_band_gap_eV": 0.08, "onset_of_direct_absorption_at_10_per_μm_eV": 3.12, "direct_absorption_at_589_nm_per_μm": 0, "efficiency_of_an_ideal_solar_cell_0.5_μm_thick_by_direct_absorption_percent": 3.7}, "structure": {"cell": {"a": 5.075, "b": 5.9, "c": 7.711, "alpha": 79.44, "beta": 71.3, "gamma": 89.74}, "sites": [["Li", "2i", 0.5004, 0.0807, 0.6679], ["Li", "2i", 0.4971, 0.2424, 0.0052], ["Li", "2i", 0.4991, 0.5919, 0.6667], ["Ga", "1a", 0, 0, 0], ["Ga", "2i", -0.003, 0.1619, 0.3334], ["V", "1c", 0, 0.5, 0], ["V", "2i", 0.0009, 0.6628, 0.3342], ["O", "2i", 0.2238, 0.1225, 0.5039], ["O", "2i", 0.2257, 0.9566, 0.1709], ["O", "2i", 0.2248, 0.2895, 0.841], ["O", "2i", 0.228, 0.7989, 0.8361], ["O", "2i", 0.225, 0.4491, 0.1739], ["O", "2i", 0.23, 0.6274, 0.5065]], "relaxed_in": "r²SCAN+U (U = 1 eV on V)", "starting_structure": "a calculated one from the Materials Project"}, "ground_state": {"method": "r²SCAN+U", "program": "dft", "energy_above_hull_meV_per_atom": 33, "magnetic_order": "antiferromagnetic"}, "notes_on_the_results": {"notes": ["Every transition is moved up by 1.51 eV, which makes the least direct gap 3.03 eV, as in HSE06. The band gap in HSE06 is 2.95 eV, and without phonons nothing is absorbed between the two.", "The transition across r²SCAN+U's least direct gap is weak: its Kane energy 2|p|²/m is 0.02 eV, as a mean over polarisations. No transition at that point up to 3.0 eV higher has a mean Kane energy of 1 eV. But absorption is strong just above that gap, so the transition across the least direct gap doesn't describe the edge.", "Some polarisation reaches 1 per μm at 3.03 eV, and each has done so by 3.35 eV. But they don't all reach it at once until 5.25 eV.", "Up to 10 eV, the mean ε₂, smoothed by 0.1 eV, has 5 peaks, of which the lowest in energy and the most prominent are 1.0 at 3.3 eV, 1.4 at 5.5 eV, 4.9 at 8.2 eV and 5.9 at 9.1 eV.", "Sunlight (AM1.5G) offers 2.1 mA/cm² above the band gap of 2.95 eV, of which a film 500 nm thick on a mirror, with no reflection at its front, absorbs 1.5 by direct transitions. With only the radiative loss of a perfect absorber with that gap, a film's efficiency would be 3.7%."]}, "run_times": {"this_property": ["HSE06 single point with band energies (48 atoms, 18 k-points, bands at 8 k-points, spin-polarised): 6.0 min on 16 vCPUs (Intel Xeon).", "r²SCAN+U single point with independent-particle optics (48 atoms, 144 k-points, 72-point k-mesh for the optics, 307 bands, k·p interpolation between the k-points, spin-polarised): 6.1 min on 16 vCPUs (Intel Xeon).", "r²SCAN+U single point with independent-particle optics (48 atoms, 144 k-points, 1 k-point for the optics, 91 empty bands, spin-polarised): 91 s on 16 vCPUs (AMD EPYC).", "Together these used 3.6 vCPU-hours."]}}